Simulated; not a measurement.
{"formula": "AgCd2GaS4", "space_group": "Pmn2_1", "property": "band gap's change with temperature", "method": {"name": "the non-adiabatic theory of Allen, Heine and Cardona, with r²SCAN's electrons and harmonic phonons from displaced atoms in a supercell, and a learned potential's thermal expansion", "program": "VASP 6.6.1, with our DFT code for the Born charges, the electronic permittivity and the expansion's effect on the gap; UPET 0.3.1 for the learned potentials; phonopy 4.13.0 to test the phonons; and our own scripts for the force constants, the longest polar waves, Fröhlich's estimate and the expansion", "known_error": "In our tests on tetrahedral group IV, III–V and II–VI semiconductors, 12 slopes near 300 K were typically 12% off measurement, mostly too gentle, and 15 zero-point shifts 40% off (most against the values in Miglio et al., arXiv:2011.12765), mostly too large in size, but other crystals may err far more: in LiH the method missed nearly all of the gap's measured fall from 0 to 300 K."}, "notes": ["Each shift, and each change of the cell, is from the static crystal, whose atoms are at rest. A band edge's shift is positive upward in energy. The edges' wave vectors are the ground state's, and a real or warm crystal may order its valleys otherwise. Excitons, spin–orbit coupling and the phonons' anharmonicity are left out.", "The thermal expansion is by the quasi-harmonic approximation to first order, in the learned potential PET-OMAD, on a structure that the potential relaxed and DFT didn't. Its strains are put on the cell that is given, and DFT gives their effect on the gap.", "Such potentials' expansions are typically 10 to 20% off measurement, and sometimes far more, and they often err on which axis expands more.", "The phonons were calculated in one supercell, of 64 atoms and with one wave vector for its electrons, and interpolated to a mesh of 10×12×12, with a correction for longer polar waves.", "A broadening of the levels by 20 meV leaves the polar phonons' part of the slope unsure by about 20%, and usually too steep.", "The interpolation has the atoms' dipoles but not their quadrupoles, which overstates the piezoelectric coupling to sound, and can steepen the gap's fall by a few hundredths of a meV/K.", "The real gap of some compounds of Ag widens with warming. If this is such a crystal, even the slope's sign may be wrong. After our tests, and with our DFT code, this method gave PbTe +0.03 meV/K in all and −0.08 at a fixed lattice, against a measured +0.3 to +0.5 (quoted in arXiv:1809.02643).", "Fröhlich's binding, αħω, is what the field of the polar phonons alone would give a carrier at its band edge, and is only for comparison. Its mass is the square of the mean of √m over directions and over the edge's bands, a polar phonon's energy from the edge.", "The gap at 300 K is the ground state's gap plus the shift, so it has that gap's error.", "The remaining notes are on the crystal's structure and ground state.", "r²SCAN puts Cu's and Ag's filled d levels too high, so such a compound's gap is typically 0.6 to 1.1 eV too narrow, and can close."], "structure": {"cell": {"a": 8.179, "b": 6.925, "c": 6.632}, "sites": [["Ag", "2a", 0, 0.1595, 0], ["Cd", "4b", 0.2471, 0.324, 0.496], ["Ga", "2a", 0, 0.8227, 0.4998], ["S", "2a", 0, 0.1338, 0.6144], ["S", "2a", 0, 0.8198, 0.1556], ["S", "4b", 0.2325, 0.675, 0.6125]], "relaxed_in": "r²SCAN", "starting_structure": "a measured one from the Crystallography Open Database"}, "values": {"slope_at_300_K_meV_per_K": -0.4, "zero_point_shift_meV": -108, "shift_at_300_K_meV": -183, "change_from_0_to_300_K_meV": -75, "band_gap_at_300_K_in_r²SCAN_eV": 1.4, "by_vibrations_at_a_fixed_lattice": {"slope_at_300_K_meV_per_K": -0.33, "zero_point_shift_meV": -93, "shift_at_300_K_meV": -155}, "by_thermal_expansion": {"slope_at_300_K_meV_per_K": -0.08, "zero_point_shift_meV": -15, "shift_at_300_K_meV": -29}, "valence_edge_at_a_fixed_lattice": {"at": "Γ", "slope_at_300_K_meV_per_K": 0.16, "zero_point_shift_meV": 56, "shift_at_300_K_meV": 81}, "conduction_edge_at_a_fixed_lattice": {"at": "Γ", "slope_at_300_K_meV_per_K": -0.17, "zero_point_shift_meV": -38, "shift_at_300_K_meV": -73}, "frohlich_coupling": {"hole": 1.4, "electron": 0.52}, "frohlich_binding_meV": {"hole": 47, "electron": 18}, "frohlich_mass_m_e": {"hole": 1.1, "electron": 0.17}, "mean_electronic_permittivity": 5.7, "mean_static_permittivity": 9.0, "mean_polar_phonon_meV": 35, "mean_phonon_meV": 23, "rms_displacement_along_one_axis_pm": {"S": {"0 K": 5.3, "300 K": 11.4}, "Ga": {"0 K": 4.4, "300 K": 10.4}, "Ag": {"0 K": 5.5, "300 K": 17.1}, "Cd": {"0 K": 4.7, "300 K": 13.2}}, "volume_change_in_a_learned_potential_percent": {"0 K": 0.55, "300 K": 0.97}, "axes_change_at_300_K_in_a_learned_potential_percent": {"a": 0.47, "b": 0.17, "c": 0.33}}, "measured": ["Measured: band gap 2.28 eV (single crystal, 297 K, optical absorption edge).", "Measured: optical gap 2.15 eV (orthorhombic, 300 K)."], "ground_state": {"method": "r²SCAN", "program": "our DFT code", "energy_above_hull_meV_per_atom": 0, "band_gap_eV": 1.59, "magnetic_order": "none"}, "notes_on_the_results": {"notes": ["A second learned potential, PET-MAD, gives its own expansion, likewise of a structure that it relaxed, which moves the gap by −13 meV at 0 K and −22 meV at 300 K, with a slope of −0.056 meV/K.", "Halving that mesh moves the shifts at 0 and 300 K by 16 and 4 meV, and the slope by 0.06 meV/K.", "In VASP's runs for the vibrations, the gap between the wave vectors of the ground state's edges is 1.56 eV before any shift."]}, "run_times": {"this_property": ["Our DFT code, r²SCAN single point, 8 runs (16 atoms): from 21 s (48 k-points) to 54 s (96 k-points) on 4 vCPUs, summing to 5.3 min.", "Our DFT code, r²SCAN DFPT permittivity and Born charges with their ground state (16 atoms, 48 k-points, 640-point k-mesh for the field's response in a reduced basis): 9.3 min on 16 vCPUs (AMD EPYC).", "The learned potential PET-OMAD, relaxation, and quasi-harmonic phonons in supercells (16-atom unit cell): 1.9 min on 4 vCPUs (Intel Xeon).", "Our DFT code, r²SCAN single point with band energies, 7 runs (16 atoms, 36 k-points, bands at 46 k-points): 10 to 32 s each on 16 vCPUs, summing to 2.7 min.", "The learned potential PET-MAD, relaxation, and quasi-harmonic phonons in supercells (16-atom unit cell): 2.3 min on 4 vCPUs (Intel Xeon)."]}}